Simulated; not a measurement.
{"material": "amorphous SiO₂/largely crystalline HfO₂ with an oxide layer of 75% Yb and 25% Sr", "family": "dipole layers between amorphous silica and largely crystalline hafnia", "design": {"dopant": "Yb", "codopant": "Sr", "share": 25}, "added_cations_1e14_per_cm2": {"Sr": 1.81, "Yb": 5.44}, "method": "Learned potentials made this structure. NEP89 quenched the two films, and PET-MAD relaxed them, and then, with every mass set to 25 u, melted the middle of the stack at 5000 K, held it at 3200 K for 4.5 ps, cooled it to 1400 K in 9 ps and then to 100 K, and relaxed it. r²SCAN in VASP at 420 eV (PAW, Γ point, dipole correction) then relaxed it for up to 12 steps, towards 0.12 eV/Å. Atoms tagged 0 stayed where the potentials put them, and those tagged 2 moved as one body. A threshold shift is the vacuum step of a blank, which is the same stack with a layer of HfO₂, less this stack's. The learned potential is poor for open 4f shells, so it melted Lu in place of Yb, and only the DFT relaxation tells the two apart. There Yb is trivalent, with its 4f electrons held in the core, so their levels are left out of the gap. Our DFT code has no PAW file of Eu, Gd or Yb with 4f in the core, so VASP calculated these cells. The undoped ones are our DFT code's.", "check_against_measurements": "This method missed its check: for six elements, differences between mean shifts were 0.32 V off, where 0.25 was allowed and predicting no change gives 0.44. That supports a large change's direction, and not its size. The other quantities are unchecked. Measured with Sr alone, in other stacks: the most negative of five caps of unknown dose (Kirsch et al., Applied Physics Letters, 2008), whose shifts were 0.25 to 0.6 V in size (Sivasubramani et al., VLSI Symposium 2007). No measured shift was compared for Yb.", "limits": "There is no silicon channel, gate metal or fixed charge, and the layer was put at the interface by hand. The potentials have no explicit long-range electrostatics. PET-MAD's energies favour large dipoles more than r²SCAN's do, so it probably exaggerates differences between layers. The slab's free faces can set its gap. The melt's height is fixed by an assumed volume for each oxide, which the added thickness mostly repeats.", "note": "This is one small glass. Its step scatters from glass to glass by 0.6 to 1.2 V, depending on the layer, so only the mean of many is a prediction. A state's shares are of its weight inside VASP's PAW spheres, and another division would give other shares.", "zero_of_the_shifts": "The blank only adds HfO₂ to HfO₂, which should shift nothing, yet its vacuum step lies 0.26 ± 0.05 V from that of the stack with no layer, for an unknown cause. So the zero of these shifts is unsure by about that much, and those from the blank were mostly more negative than the measured ones.", "threshold_shift_of_all_cells_V": {"mean": -0.468, "standard_error": 0.078, "cells": 127, "mean_from_the_stack_with_no_layer": -0.205}, "r2SCAN": {"vacuum_step_hafnia_less_silica_eV": -1.444, "slab_gap_eV": 4.303, "highest_filled_state_shares": {"O": 0.91, "Si": 0.0, "Hf": 0.05, "Yb": 0.03, "Sr": 0.01}, "lowest_empty_state_shares": {"O": 0.14, "Si": 0.0, "Hf": 0.85, "Yb": 0.01, "Sr": 0.0}, "threshold_shift_V": -0.233, "largest_force_left_eV_per_angstrom": 0.217, "dopants": {"Sr": {"effective_coordination_number": 5.87, "oxygen_bond_angstrom": 2.543, "share_of_its_oxygens_on_Si": 0.42, "share_of_its_oxygens_on_Hf": 0.67}, "Yb": {"effective_coordination_number": 4.8, "oxygen_bond_angstrom": 2.21, "share_of_its_oxygens_on_Si": 0.44, "share_of_its_oxygens_on_Hf": 0.64}}, "Si_O_Si_bridges": 41, "oxygens_on_one_Si": 14, "O_O_bonds": 0}, "structure_from_the_learned_potentials": {"cell_angstrom": [10.5, 10.5, 29.0], "elements": "O O O O Si O O Si Si Si O O Si O O O O Si Si O O O O O Si Si O Si O O O O O Si Si Si O Si Si Si Si O O O O O O Si O O O O O O O O O O Si Si Si O O Si O O Si O O O Si O O O Hf O O Hf O O O Hf O O Hf O Hf Hf O O O O Hf Hf Hf O O O Hf Hf O O O O O O O Hf Hf Hf Hf O O Hf Hf O O O O Hf O O Hf Hf O Hf O Hf O O O Hf O O O O O O Hf O O O O O Yb O Sr O O Yb O Yb Sr O O O Yb O O Yb Yb O O", "tags": "0100101111100111011011101001101010000000011100100110101000010000011011102121121212222122211211122112222222111111122211111211211212121212222212111111111111111111111", "positions_angstrom": [[6.782, 2.084, 7.454], [8.572, 9.058, 10.671], [2.41, 1.189, 8.251], [6.141, 0.869, 5.214], [1.325, 4.327, 12.165], [6.708, 7.78, 6.482], [2.249, 2.012, 15.194], [9.586, 10.043, 11.453], [10.143, 5.296, 9.803], [5.274, 0.572, 11.055], [2.312, 1.577, 10.756], [4.824, 8.987, 5.335], [7.979, 6.825, 6.901], [8.129, 4.054, 13.344], [4.806, 5.914, 9.99], [0.956, 4.752, 10.604], [10.348, 5.186, 8.136], [2.655, 0.389, 9.648], [8.434, 7.701, 9.824], [9.706, 1.882, 7.856], [0.256, 9.065, 12.128], [7.608, 2.828, 15.466], [9.799, 6.855, 10.177], [5.014, 4.557, 7.651], [7.252, 4.286, 14.734], [10.426, 5.354, 6.52], [1.465, 5.712, 6.069], [8.346, 5.162, 12.17], [1.983, 9.436, 9.377], [2.702, 5.34, 8.346], [8.92, 4.601, 10.707], [10.083, 3.88, 5.964], [9.272, 6.373, 12.799], [9.359, 0.531, 8.691], [7.016, 2.098, 5.841], [4.957, 0.007, 5.942], [5.346, 5.989, 5.392], [6.513, 0.741, 8.311], [1.21, 9.049, 7.974], [5.143, 7.518, 6.002], [9.977, 2.309, 6.31], [6.89, 7.353, 10.209], [9.149, 0.432, 12.721], [5.678, 4.618, 14.501], [9.336, 6.486, 6.025], [7.905, 10.429, 8.33], [4.086, 10.369, 10.198], [2.366, 6.455, 7.219], [0.948, 1.643, 5.975], [5.725, 10.113, 12.247], [6.285, 1.049, 9.878], [7.331, 5.355, 7.09], [0.115, 8.046, 15.3], [8.602, 1.874, 5.501], [3.9, 3.474, 9.717], [1.222, 7.476, 7.765], [6.362, 3.542, 5.441], [3.753, 7.246, 6.865], [2.174, 0.802, 6.655], [5.804, 6.546, 11.111], [5.979, 4.816, 6.371], [10.334, 9.829, 8.25], [5.356, 10.391, 7.54], [4.13, 4.898, 8.967], [1.809, 9.721, 6.627], [2.935, 3.86, 12.128], [3.457, 2.74, 11.079], [3.577, 0.885, 5.835], [9.8, 0.693, 10.262], [6.769, 5.521, 11.896], [3.033, 0.56, 15.106], [8.545, 7.534, 8.22], [7.601, 5.639, 21.959], [1.672, 4.167, 18.708], [2.349, 6.758, 22.256], [8.294, 8.003, 17.544], [4.593, 0.25, 14.845], [9.351, 1.507, 22.257], [5.697, 7.15, 20.196], [7.599, 8.165, 21.767], [7.697, 2.573, 18.257], [4.099, 4.175, 23.356], [4.091, 2.918, 21.773], [5.85, 8.131, 23.719], [2.349, 1.51, 22.257], [9.41, 4.216, 19.573], [5.851, 6.757, 22.251], [4.098, 9.424, 23.354], [2.352, 5.324, 23.786], [0.528, 1.773, 17.979], [9.337, 1.405, 20.166], [0.596, 8.165, 21.77], [7.606, 0.79, 19.313], [2.079, 0.319, 18.359], [1.866, 3.352, 16.725], [5.852, 5.323, 23.78], [0.597, 2.916, 21.775], [3.908, 7.611, 18.039], [4.095, 2.347, 19.482], [5.85, 1.507, 22.256], [9.35, 2.88, 23.728], [2.347, 8.132, 23.725], [5.849, 0.071, 23.782], [2.35, 0.073, 23.784], [4.099, 0.392, 21.964], [7.599, 2.915, 21.772], [6.544, 9.484, 19.372], [9.342, 9.36, 16.379], [3.121, 5.684, 18.519], [0.351, 2.934, 19.686], [4.384, 8.778, 19.642], [2.47, 7.659, 14.149], [9.795, 0.744, 15.424], [0.599, 9.42, 23.354], [7.6, 9.42, 23.353], [9.35, 0.07, 23.784], [1.255, 6.808, 17.877], [2.878, 5.103, 16.463], [2.361, 6.682, 20.159], [9.061, 2.164, 16.713], [4.144, 0.196, 18.939], [7.6, 0.39, 21.966], [0.434, 7.446, 13.356], [7.536, 7.632, 19.468], [9.349, 8.128, 23.722], [0.835, 7.948, 19.511], [2.294, 10.429, 13.778], [7.601, 4.173, 23.352], [4.922, 7.555, 14.998], [9.349, 5.322, 23.782], [7.307, 5.845, 18.607], [0.6, 4.172, 23.359], [0.492, 9.347, 17.962], [5.849, 2.883, 23.724], [2.556, 10.14, 16.435], [0.6, 0.389, 21.964], [0.602, 5.637, 21.966], [2.348, 2.882, 23.729], [9.352, 6.756, 22.252], [4.091, 8.167, 21.77], [1.462, 5.676, 13.061], [4.099, 5.641, 21.965], [2.312, 9.319, 19.779], [2.226, 1.71, 20.121], [6.814, 7.338, 15.952], [10.386, 3.651, 16.352], [7.066, 0.647, 14.088], [9.46, 7.214, 20.046], [3.174, 2.117, 17.686], [7.29, 4.072, 19.706], [4.511, 4.277, 19.094], [4.202, 8.996, 13.472], [9.542, 5.678, 17.488], [4.798, 7.143, 12.257], [5.984, 1.841, 20.108], [4.72, 1.962, 11.733], [4.03, 5.865, 13.984], [7.8, 9.009, 15.162], [0.517, 3.115, 12.802], [0.484, 1.216, 13.637], [2.187, 7.978, 16.279], [7.857, 5.556, 15.587], [8.425, 0.294, 17.556]]}, "structure_after_r2SCAN": {"cell_angstrom": [10.5, 10.5, 29.0], "elements": "O O O O Si O O Si Si Si O O Si O O O O Si Si O O O O O Si Si O Si O O O O O Si Si Si O Si Si Si Si O O O O O O Si O O O O O O O O O O Si Si Si O O Si O O Si O O O Si O O O Hf O O Hf O O O Hf O O Hf O Hf Hf O O O O Hf Hf Hf O O O Hf Hf O O O O O O O Hf Hf Hf Hf O O Hf Hf O O O O Hf O O Hf Hf O Hf O Hf O O O Hf O O O O O O Hf O O O O O Yb O Sr O O Yb O Yb Sr O O O Yb O O Yb Yb O O", "tags": "0100101111100111011011101001101010000000011100100110101000010000011011102121121212222122211211122112222222111111122211111211211212121212222212111111111111111111111", "positions_angstrom": [[6.782, 2.084, 7.454], [8.472, 9.107, 10.66], [2.41, 1.189, 8.251], [6.141, 0.869, 5.214], [1.328, 4.444, 12.112], [6.708, 7.78, 6.482], [2.236, 2.22, 14.864], [9.516, 10.069, 11.414], [10.112, 5.359, 9.773], [5.265, 0.606, 11.006], [2.266, 1.584, 10.75], [4.824, 8.987, 5.335], [7.979, 6.825, 6.901], [7.983, 4.048, 13.14], [4.804, 5.873, 10.015], [0.971, 4.977, 10.594], [10.348, 5.186, 8.136], [2.626, 0.394, 9.65], [8.315, 7.764, 9.794], [9.706, 1.882, 7.856], [0.201, 9.105, 12.042], [7.515, 2.986, 15.294], [9.648, 6.882, 10.197], [5.014, 4.557, 7.651], [7.118, 4.397, 14.51], [10.426, 5.354, 6.52], [1.465, 5.712, 6.069], [8.392, 5.181, 12.06], [1.976, 9.431, 9.381], [2.702, 5.34, 8.346], [8.932, 4.554, 10.615], [10.083, 3.88, 5.964], [9.422, 6.262, 12.744], [9.359, 0.531, 8.691], [7.016, 2.098, 5.841], [4.957, 0.007, 5.942], [5.346, 5.989, 5.392], [6.513, 0.741, 8.311], [1.21, 9.049, 7.974], [5.143, 7.518, 6.002], [9.977, 2.309, 6.31], [6.714, 7.533, 10.027], [9.092, 0.504, 12.64], [5.542, 4.687, 14.279], [9.336, 6.486, 6.025], [7.905, 10.429, 8.33], [4.071, 10.394, 10.174], [2.366, 6.455, 7.219], [0.948, 1.643, 5.975], [5.764, 10.127, 12.149], [6.274, 1.112, 9.854], [7.331, 5.355, 7.09], [0.029, 8.156, 15.089], [8.602, 1.874, 5.501], [3.877, 3.456, 9.684], [1.222, 7.476, 7.765], [6.362, 3.542, 5.441], [3.753, 7.246, 6.865], [2.174, 0.802, 6.655], [5.776, 6.668, 11.045], [5.979, 4.816, 6.371], [10.334, 9.829, 8.25], [5.356, 10.391, 7.54], [4.13, 4.898, 8.967], [1.809, 9.721, 6.627], [2.892, 3.872, 12.075], [3.424, 2.747, 11.051], [3.577, 0.885, 5.835], [9.801, 0.714, 10.244], [6.916, 5.816, 11.797], [3.033, 0.77, 14.81], [8.545, 7.534, 8.22], [7.55, 5.9, 21.558], [1.653, 4.388, 18.333], [2.298, 7.019, 21.855], [8.26, 8.229, 17.24], [4.588, 0.421, 14.624], [9.3, 1.767, 21.856], [5.639, 7.391, 19.81], [7.548, 8.426, 21.366], [7.65, 2.758, 17.936], [4.048, 4.435, 22.955], [4.04, 3.178, 21.372], [5.799, 8.391, 23.318], [2.298, 1.77, 21.856], [9.355, 4.429, 19.123], [5.8, 7.017, 21.85], [4.048, 9.684, 22.953], [2.301, 5.585, 23.385], [0.492, 2.005, 17.633], [9.307, 1.651, 19.793], [0.546, 8.425, 21.369], [7.559, 1.019, 18.977], [2.03, 0.551, 18.03], [1.825, 3.561, 16.365], [5.802, 5.583, 23.379], [0.547, 3.176, 21.374], [3.834, 7.834, 17.694], [4.045, 2.571, 19.097], [5.8, 1.768, 21.855], [9.3, 3.14, 23.327], [2.296, 8.392, 23.324], [5.799, 0.332, 23.382], [2.3, 0.334, 23.383], [4.048, 0.653, 21.563], [7.548, 3.175, 21.371], [6.491, 9.708, 18.994], [9.271, 9.559, 16.058], [3.085, 5.896, 18.172], [0.31, 3.184, 19.305], [4.337, 9.015, 19.27], [2.397, 7.86, 13.943], [9.8, 0.924, 15.177], [0.549, 9.681, 22.954], [7.55, 9.68, 22.952], [9.3, 0.33, 23.383], [1.222, 6.993, 17.547], [2.875, 5.306, 16.082], [2.323, 6.897, 19.79], [9.057, 2.347, 16.426], [4.085, 0.432, 18.586], [7.55, 0.651, 21.565], [0.452, 7.5, 13.23], [7.485, 7.865, 19.109], [9.298, 8.389, 23.321], [0.79, 8.164, 19.145], [2.314, 10.593, 13.5], [7.551, 4.434, 22.951], [4.81, 7.696, 14.87], [9.298, 5.583, 23.381], [7.235, 6.098, 18.21], [0.55, 4.432, 22.958], [0.466, 9.536, 17.61], [5.798, 3.143, 23.323], [2.496, 10.389, 16.134], [0.55, 0.649, 21.564], [0.551, 5.898, 21.565], [2.298, 3.142, 23.328], [9.301, 7.016, 21.852], [4.04, 8.428, 21.369], [1.581, 5.723, 13.087], [4.048, 5.902, 21.564], [2.276, 9.519, 19.402], [2.174, 1.951, 19.748], [6.722, 7.504, 15.73], [10.348, 3.85, 16.015], [6.979, 0.879, 13.894], [9.409, 7.447, 19.682], [3.109, 2.331, 17.335], [7.212, 4.307, 19.292], [4.475, 4.496, 18.705], [4.189, 9.075, 13.304], [9.508, 5.914, 17.066], [4.758, 7.24, 12.174], [5.921, 2.068, 19.738], [4.688, 1.971, 11.714], [3.848, 5.939, 13.984], [7.708, 9.189, 14.904], [0.408, 3.275, 12.662], [0.476, 1.342, 13.374], [2.141, 8.24, 16.045], [7.726, 5.719, 15.272], [8.416, 0.487, 17.27]]}, "run_times": ["melt and quench of 2 cells with the learned potential PET-MAD, 64 runs (163 atoms): 2,283 to 5,986 s each on 4 vCPUs (AMD EPYC, Intel Xeon).", "r²SCAN relaxation in VASP, 127 runs (163 atoms): 1,312 to 5,011 s each on 16 vCPUs (AMD EPYC, Intel Xeon).", "HSE06 single point in VASP, 4 runs (163 atoms): 970 to 1,998 s each on 16 vCPUs (AMD EPYC)."]}